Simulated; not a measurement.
{"formula": "K3NaTe4", "space_group": "Immm", "property": "relaxed structure and formation energy", "method": {"name": "r²SCAN+rVV10", "program": "dft"}, "notes": ["A learned potential took the relaxation's first steps, and DFT finished it. No distortion of lower symmetry was looked for, except any that an order of spins or orbitals brings, so the crystal may be unstable against one.", "The values with spin–orbit coupling rest on a further run, with no atom moved. All the others leave it out.", "The hull is built from a list of measured and predicted phases of these elements, in the same method. Most of those were relaxed by a learned potential and then loosely by DFT, which in a few left the potential's cell as it was.", "A label such as K1 counts that element's sites, in the structure's order.", "The formation energy is relative to bcc K, bcc Na and trigonal Te.", "Our list of phases has no other structure of this formula, so none was compared."], "caution": "Some of these results are doubtful; see the notes after them.", "values": {"formation_energy_eV_per_atom": -0.901, "energy_above_hull_meV_per_atom": 88, "cohesive_energy_eV_per_atom": 2.64, "band_gap_eV": 0.16, "gap_is_direct": false, "least_direct_gap_eV": 0.7, "density_g_per_cm3": 3.36, "volume_Å3_per_atom": 40.24, "magnetic_order": "none", "formation_energy_with_spin_orbit_eV_per_atom": -0.897, "band_gap_with_spin_orbit_eV": 0.11, "least_direct_gap_with_spin_orbit_eV": 0.69, "dimensions_of_bonding": 3, "is_polar": false, "nearest_neighbours_Å": {"Te–Te": 2.78, "Na–Te": 3.04, "K–Te": 3.53}, "neighbours": {"K1": "8 Te at 3.79 Å", "K2": "6 Te (4 at 3.53 and 2 at 3.54 Å)", "Na": "4 Te at 3.04 Å [NaTe₄ square, angles 76 to 104°]", "Te": "1 Te at 2.78 Å, 1 Na at 3.04 Å and 5 K (2 at 3.53, 1 at 3.54 and 2 at 3.79 Å)"}, "lowest_mixture_of_other_formulas": [{"formula": "K2Te3", "space_group": "Pnma", "share_of_atoms": 0.625, "formation_energy_eV_per_atom": -0.858, "structure_is_from": "the Materials Project"}, {"formula": "KNaTe", "space_group": "Pnma", "share_of_atoms": 0.375, "formation_energy_eV_per_atom": -1.207, "structure_is_from": "the Materials Project"}], "energy_above_that_mixture_meV_per_atom": 88}, "structure": {"cell": {"a": 5.146, "b": 6.509, "c": 19.222}, "sites": [["K", "2a", 0, 0, 0], ["K", "4j", 0.5, 0, 0.2946], ["Na", "2c", 0.5, 0.5, 0], ["Te", "8l", 0, 0.2865, 0.3749]], "relaxed_in": "r²SCAN+rVV10", "before_relaxation": {"source": "a calculated one from the Alexandria database", "space_group": "Immm", "cell": {"a": 5.305, "b": 6.51, "c": 19.584}, "sites": [["K", "2a", 0, 0, 0], ["K", "4j", 0.5, 0, 0.2948], ["Na", "2c", 0.5, 0.5, 0], ["Te", "8l", 0, 0.283, 0.3747]]}}, "notes_on_the_results": {"notes": ["With a gap as narrow as this crystal's, r²SCAN+rVV10 can put the wrong valley lowest, as it does in Ge.", "No moments survive from a start with parallel spins.", "The band gap is indirect, from Γ to a point near k = (0, 0.5, 0). The least direct gap lies at a point near k = (0, 0.5, 0). Here k is in the reciprocal axes of the conventional cell.", "In r²SCAN+rVV10, a gap as narrow as this crystal's is often half the real one, or less."], "on_the_method": {"known_error": "On compounds with a large volume per atom in our tests, it missed measured formation enthalpies by 0.06 eV per atom and volumes by 1.7% on average. Its competing phases and elements may have used any of our builds. Put on one zero, their energies agreed within 0.13 meV per atom in nine of ten, but about one magnetic run in fifty ended in another state."}}, "run_times": {"relaxation_and_ground_state": ["The learned potential PET-MAD, first guess at the structure, which DFT may not use (8 atoms): 10 s on 4 vCPUs (Intel Xeon).", "r²SCAN+rVV10 single point, 4 runs (8 atoms, 36 k-points): from 6 s (light settings) to 20 s (spin-polarised) on 4 vCPUs (Intel Xeon), summing to 52 s.", "r²SCAN+rVV10 relaxation, 2 runs (8 atoms): 7 s (64 k-points, 7 steps) and 11 s (144 k-points, 5 steps) on 16 vCPUs.", "r²SCAN+rVV10 single point with band energies (8 atoms, 72 k-points, bands at 94 k-points): 9 s on 16 vCPUs (Intel Xeon).", "r²SCAN+rVV10 single point with band energies, 2 runs (8 atoms, 72 k-points): 13 s (bands at 26 k-points) and 23 s (bands at 30 k-points) on 4 vCPUs (Intel Xeon).", "r²SCAN+rVV10+SOC single point with band energies (8 atoms, 36 k-points, bands at 11 k-points): 13 s on 16 vCPUs (Intel Xeon).", "Together these used 17 vCPU-minutes."]}}